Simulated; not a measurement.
{"material": "amorphous Al₀.₈Er₀.₂O₁.₅ on SiGe₃", "family": "amorphous insulators on silicon, germanium and other cubic channels", "design": {"channel": "SiGe3", "host": "Al", "guest": "Er", "share": 0.2, "nitrogen": 0}, "what": "one cell of amorphous Al₀.₈Er₀.₂O₁.₅", "formula": "Al37Er9O69", "method": "Quenched from the melt with the learned potential PET-MAD, which also gave the vibrations, and relaxed with its cell in r²SCAN (our DFT code). The gap with vibrations is from one snapshot, so its difference from the gap at rest is noisy. A gap is at Γ. It passes over one filled level for every 20 anions, and up to as many empty ones that are spread over fewer than ten atoms. Our DFT code is version 0.2.0, and VASP is version 6.6.1, in our patched build r10. PET-MAD gives forces in two ways, as the gradient of its energy and by a quicker direct prediction, which needn't agree with it. This cell was quenched with the gradient, and the glasses in the method's own check against measurements with the direct forces. The optical permittivity is from r²SCAN in VASP.", "check_against_measurements": {"summary": "This method failed its check, against internal photoemission from one group on 12 channels and photoemission from seven groups on silicon. Between channels, a change in the insulator's conduction edge over the channel's valence edge was 0.68 eV off (root mean square), where 0.5 was allowed and predicting no change gives 0.70. A change of insulator was 0.69 eV off for electrons, against 0.64, and 0.87 for holes, against 0.92. Without silica, both were about twice as far off as predicting no change. Against internal photoemission, the conduction edges of insulators other than silica lay 0.5 eV too low on silicon, on average, and 0.5 eV too high on germanium. Barriers for holes were 0.7 eV too high on average, and Al₂O₃'s and HfO₂'s on silicon 0.9 to 2.3 eV too high. Nine of the alloy channels weren't compared, SiGe among them. The channel's gap, which the barrier for electrons subtracts, is unchecked, as are the density, the permittivity and the bonds.", "properties": {}}, "known_limit": "Where our DFT code holds a lanthanide's 4f shell in the core, it uses pslibrary's PAW files with an added f projector. That projector was set by agreement with VASP, so a repeat in VASP isn't wholly independent.", "caveats": ["The learned potential treated Er as Y. DFT has Er with its 4f shell in the core, so the edges leave out any 4f levels.", "By our own rule, a cell is partly crystallised if its cations' strongest Bragg peak is over half a perfect crystal's. Glassy ones have 0.15 to 0.4 of it, and some lie between.", "The hybrid's gaps of these glasses can miss those of real films by about 2 eV either way. Silica's is 9.9 eV against a measured 8.9 (Afanas'ev and Stesmans, 2000)."], "quench_ps": 13.8, "partly_crystallised": false, "density_g_cm3": 4.273, "optical_permittivity_zz": 2.875, "gap_ev": {"r2scan": 4.171, "hse06": 5.246, "dielectric_dependent_pbe0": 6.945, "dielectric_dependent_pbe0_with_vibrations": 6.439}, "cations": {"Al": {"anions_around": 4.351, "median_bond_angstrom": 1.788}, "Er": {"anions_around": 7.0, "median_bond_angstrom": 2.339}}, "largest_force_left_ev_angstrom": 0.009, "structure_from_learned_potential": {"lattice_angstrom": [[11.26, 0.0, 0.0], [0.0, 11.26, 0.0], [0.0, 0.0, 11.26]], "sites_fractional": [["O", 0.7057, 0.4869, 0.8217], ["Al", 0.0142, 0.8872, 0.8992], ["Al", 0.7146, 0.3634, 0.9309], ["O", 0.0856, 0.5224, 0.5317], ["O", 0.4639, 0.8646, 0.9742], ["O", 0.508, 0.1526, 0.5461], ["O", 0.595, 0.3396, 0.3386], ["Al", 0.0864, 0.6073, 0.8361], ["O", 0.036, 0.6954, 0.1729], ["O", 0.4048, 0.1865, 0.3087], ["O", 0.5933, 0.9061, 0.5076], ["O", 0.8793, 0.3442, 0.4176], ["O", 0.2353, 0.0519, 0.074], ["O", 0.4628, 0.5361, 0.7495], ["O", 0.6164, 0.2101, 0.1421], ["Al", 0.5005, 0.5423, 0.5906], ["Er", 0.4588, 0.9992, 0.3889], ["O", 0.727, 0.2261, 0.5511], ["O", 0.3018, 0.4418, 0.9255], ["Er", 0.4797, 0.7886, 0.1419], ["Al", 0.8773, 0.2743, 0.5633], ["Al", 0.1786, 0.6727, 0.1115], ["Al", 0.597, 0.2758, 0.4902], ["Er", 0.0695, 0.175, 0.1007], ["Al", 0.4672, 0.9733, 0.8685], ["O", 0.2831, 0.2295, 0.5145], ["Al", 0.2612, 0.2465, 0.3424], ["Al", 0.8346, 0.5307, 0.7487], ["Al", 0.6448, 0.5779, 0.0953], ["O", 0.1924, 0.2169, 0.9227], ["O", 0.3381, 0.0586, 0.8354], ["O", 0.0202, 0.4717, 0.2509], ["O", 0.5099, 0.5695, 0.9997], ["O", 0.7157, 0.9969, 0.0615], ["O", 0.7069, 0.0863, 0.3152], ["Al", 0.2246, 0.939, 0.1774], ["O", 0.5105, 0.3777, 0.5672], ["O", 0.2464, 0.4119, 0.3662], ["O", 0.0437, 0.8291, 0.3784], ["Al", 0.308, 0.493, 0.7477], ["O", 0.5474, 0.1039, 0.9118], ["Al", 0.9513, 0.9934, 0.579], ["O", 0.1318, 0.4392, 0.7713], ["O", 0.048, 0.2738, 0.5802], ["Al", 0.4966, 0.2744, 0.22], ["O", 0.9031, 0.6338, 0.428], ["O", 0.623, 0.553, 0.4753], ["O", 0.3482, 0.3219, 0.7379], ["Al", 0.5528, 0.4999, 0.8616], ["Al", 0.6321, 0.0599, 0.1784], ["Al", 0.1568, 0.3676, 0.9156], ["Al", 0.3043, 0.7932, 0.4085], ["O", 0.1214, 0.6065, 0.9853], ["O", 0.8899, 0.411, 0.6589], ["O", 0.207, 0.6701, 0.4139], ["Al", 0.9094, 0.4909, 0.364], ["O", 0.7465, 0.461, 0.0524], ["Al", 0.6299, 0.5004, 0.3336], ["Al", 0.4909, 0.8372, 0.6107], ["O", 0.4212, 0.3492, 0.1122], ["O", 0.3373, 0.5249, 0.5793], ["Er", 0.1968, 0.8226, 0.7073], ["Er", 0.7793, 0.2884, 0.2446], ["O", 0.7762, 0.493, 0.2759], ["O", 0.3409, 0.8453, 0.5588], ["Al", 0.3792, 0.4854, 0.0581], ["Al", 0.922, 0.7878, 0.6897], ["O", 0.0479, 0.7676, 0.5965], ["O", 0.5607, 0.3516, 0.9083], ["O", 0.4404, 0.7935, 0.3411], ["O", 0.8189, 0.6679, 0.6761], ["O", 0.7604, 0.0284, 0.8155], ["Al", 0.2307, 0.5244, 0.4714], ["O", 0.8288, 0.886, 0.5878], ["Al", 0.0471, 0.6925, 0.4617], ["O", 0.0708, 0.9654, 0.2097], ["Al", 0.402, 0.2675, 0.605], ["O", 0.0168, 0.7473, 0.8141], ["O", 0.5132, 0.9714, 0.2088], ["Er", 0.9489, 0.5376, 0.0621], ["O", 0.2694, 0.7948, 0.1383], ["O", 0.2271, 0.6387, 0.7632], ["O", 0.94, 0.5392, 0.8612], ["Er", 0.4008, 0.2405, 0.9125], ["O", 0.9711, 0.9392, 0.744], ["Al", 0.2053, 0.0533, 0.9173], ["O", 0.8409, 0.8849, 0.234], ["O", 0.5249, 0.9331, 0.7275], ["Al", 0.9077, 0.0775, 0.8035], ["O", 0.1694, 0.9028, 0.885], ["Al", 0.8536, 0.0343, 0.2952], ["O", 0.2639, 0.5432, 0.155], ["O", 0.2572, 0.9367, 0.3411], ["O", 0.1124, 0.0133, 0.5594], ["O", 0.5482, 0.6966, 0.614], ["O", 0.5531, 0.5694, 0.2204], ["Al", 0.0474, 0.417, 0.639], ["Al", 0.0977, 0.9856, 0.382], ["Al", 0.7846, 0.8552, 0.0841], ["Al", 0.1699, 0.4312, 0.2278], ["O", 0.0116, 0.0641, 0.9233], ["Al", 0.6982, 0.0989, 0.9387], ["O", 0.1425, 0.142, 0.371], ["O", 0.6922, 0.7278, 0.0906], ["Er", 0.7192, 0.7265, 0.5138], ["O", 0.9032, 0.1522, 0.2018], ["O", 0.7868, 0.229, 0.9335], ["O", 0.1963, 0.2826, 0.198], ["Er", 0.6752, 0.039, 0.6327], ["Al", 0.9895, 0.8292, 0.231], ["O", 0.8957, 0.1287, 0.652], ["O", 0.0469, 0.3718, 0.0263], ["Al", 0.143, 0.1656, 0.5272], ["O", 0.917, 0.8431, 0.0108], ["O", 0.9389, 0.0321, 0.4234]]}, "structure_after_r2scan": {"lattice_angstrom": [[11.272, 0.01, 0.034], [0.01, 10.899, -0.03], [0.034, -0.03, 11.412]], "sites_fractional": [["O", 0.7077, 0.4932, 0.8293], ["Al", 0.0064, 0.8942, 0.9007], ["Al", 0.7171, 0.3583, 0.9263], ["O", 0.0874, 0.5301, 0.5374], ["O", 0.4723, 0.8492, 0.9719], ["O", 0.5064, 0.1467, 0.5382], ["O", 0.5929, 0.3393, 0.3364], ["Al", 0.0881, 0.6105, 0.8359], ["O", 0.0409, 0.6933, 0.1741], ["O", 0.4055, 0.1844, 0.305], ["O", 0.5963, 0.9025, 0.5083], ["O", 0.8649, 0.351, 0.4145], ["O", 0.2393, 0.0503, 0.0783], ["O", 0.4622, 0.5352, 0.7518], ["O", 0.6233, 0.2141, 0.1401], ["Al", 0.5013, 0.5426, 0.5939], ["Er", 0.4721, 0.9957, 0.3833], ["O", 0.7256, 0.2204, 0.5472], ["O", 0.302, 0.4389, 0.9233], ["Er", 0.482, 0.7824, 0.1414], ["Al", 0.8723, 0.2794, 0.5595], ["Al", 0.1814, 0.6743, 0.1084], ["Al", 0.5979, 0.2717, 0.4845], ["Er", 0.0659, 0.1699, 0.0975], ["Al", 0.4756, 0.963, 0.8702], ["O", 0.2848, 0.2389, 0.5119], ["Al", 0.2616, 0.2466, 0.3381], ["Al", 0.8346, 0.5354, 0.7536], ["Al", 0.6473, 0.5677, 0.1021], ["O", 0.1922, 0.2086, 0.9207], ["O", 0.3469, 0.0496, 0.8382], ["O", 0.0083, 0.4671, 0.2445], ["O", 0.5121, 0.5641, 0.0029], ["O", 0.7222, 0.9938, 0.0601], ["O", 0.7046, 0.0863, 0.3132], ["Al", 0.2295, 0.9408, 0.1861], ["O", 0.5174, 0.3761, 0.5693], ["O", 0.2394, 0.4151, 0.3619], ["O", 0.044, 0.8304, 0.3811], ["Al", 0.3085, 0.4918, 0.7471], ["O", 0.5474, 0.0985, 0.9227], ["Al", 0.9517, 0.0045, 0.585], ["O", 0.1322, 0.4354, 0.7707], ["O", 0.0432, 0.28, 0.5706], ["Al", 0.4969, 0.2726, 0.215], ["O", 0.9011, 0.6382, 0.4303], ["O", 0.6173, 0.5598, 0.4727], ["O", 0.3512, 0.3154, 0.737], ["Al", 0.5532, 0.5024, 0.8625], ["Al", 0.6376, 0.0587, 0.1745], ["Al", 0.1566, 0.364, 0.9145], ["Al", 0.3083, 0.7951, 0.4137], ["O", 0.1224, 0.61, 0.9829], ["O", 0.8869, 0.4167, 0.6584], ["O", 0.2083, 0.6724, 0.416], ["Al", 0.8993, 0.4976, 0.3566], ["O", 0.7506, 0.4459, 0.0559], ["Al", 0.6206, 0.5054, 0.3338], ["Al", 0.4907, 0.8389, 0.6127], ["O", 0.4201, 0.3377, 0.1024], ["O", 0.3388, 0.5218, 0.5794], ["Er", 0.1905, 0.8305, 0.7073], ["Er", 0.7773, 0.2972, 0.2386], ["O", 0.7653, 0.5063, 0.2707], ["O", 0.341, 0.844, 0.5636], ["Al", 0.378, 0.4808, 0.0565], ["Al", 0.9206, 0.7961, 0.6912], ["O", 0.046, 0.7761, 0.5973], ["O", 0.5643, 0.3462, 0.901], ["O", 0.443, 0.7939, 0.3428], ["O", 0.8174, 0.6735, 0.6794], ["O", 0.7543, 0.0141, 0.8106], ["Al", 0.2314, 0.5241, 0.4737], ["O", 0.8277, 0.894, 0.589], ["Al", 0.0473, 0.6927, 0.4675], ["O", 0.0745, 0.968, 0.2136], ["Al", 0.4049, 0.2655, 0.6025], ["O", 0.0167, 0.7511, 0.8096], ["O", 0.5182, 0.9677, 0.2034], ["Er", 0.952, 0.5409, 0.0567], ["O", 0.2764, 0.7949, 0.1398], ["O", 0.2268, 0.6427, 0.7613], ["O", 0.942, 0.5385, 0.8621], ["Er", 0.4039, 0.2385, 0.9081], ["O", 0.9702, 0.9504, 0.7454], ["Al", 0.2215, 0.0459, 0.9253], ["O", 0.8459, 0.8863, 0.2338], ["O", 0.5298, 0.9365, 0.7267], ["Al", 0.8944, 0.0918, 0.8111], ["O", 0.163, 0.905, 0.886], ["Al", 0.8544, 0.0398, 0.2999], ["O", 0.2604, 0.5382, 0.1506], ["O", 0.26, 0.9392, 0.3454], ["O", 0.1133, 0.0178, 0.5612], ["O", 0.5535, 0.6967, 0.6235], ["O", 0.5421, 0.5644, 0.2177], ["Al", 0.0445, 0.4212, 0.6407], ["Al", 0.0975, 0.9884, 0.3867], ["Al", 0.7893, 0.8487, 0.0875], ["Al", 0.1613, 0.43, 0.226], ["O", 0.9862, 0.0629, 0.9364], ["Al", 0.6981, 0.087, 0.9342], ["O", 0.1424, 0.1461, 0.3738], ["O", 0.6921, 0.7225, 0.0988], ["Er", 0.7196, 0.7278, 0.5222], ["O", 0.9028, 0.1583, 0.2034], ["O", 0.791, 0.2194, 0.908], ["O", 0.1928, 0.2781, 0.1959], ["Er", 0.6785, 0.0366, 0.6322], ["Al", 0.9932, 0.8282, 0.2368], ["O", 0.8915, 0.141, 0.6595], ["O", 0.046, 0.3695, 0.0238], ["Al", 0.1461, 0.1728, 0.5262], ["O", 0.9158, 0.8249, 0.0077], ["O", 0.938, 0.0398, 0.4279]]}, "run_times": ["r²SCAN and HSE06 on the channel's crystal in our DFT code (8 atoms): 227 s on 16 vCPUs (AMD EPYC).", "melt and quench of the insulator on the channel with PET-MAD, 10 runs (244 atoms): 983 to 1,603 s each on 16 vCPUs (AMD EPYC, Intel Xeon).", "r²SCAN relaxation of the stack in our DFT code, 10 runs (244 atoms): 220 to 540 s each on 16 vCPUs (AMD EPYC, Intel Xeon).", "melt, quench and vibrations of the glass with PET-MAD, on its energy's gradient, 6 runs (115 atoms): 2,101 to 4,535 s each on 4 vCPUs (AMD EPYC, Intel Xeon).", "r²SCAN relaxation of the glass in our DFT code, 6 runs (115 atoms): 203 to 601 s each on 16 vCPUs (AMD EPYC, Intel Xeon).", "levels of the glass in our DFT code, once with HSE06 and twice with dielectric-dependent PBE0, 6 runs (115 atoms): 159 to 315 s each on 16 vCPUs (AMD EPYC, Intel Xeon)."]}